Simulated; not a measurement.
{"molecule": "IrCp(thf)", "what": "The cross section and rate for the ionisation of (cyclopentadienyl)(tetrahydrofuran)iridium by electrons, with its polarisability, in the gas", "formula": "C9H13IrO", "ligands": {"Cp": "cyclopentadienyl", "thf": "tetrahydrofuran"}, "about": "Each species is calculated as one molecule in vacuum, in its lowest form found. Molecules are chosen to fill series, and some have never been made.", "series": ["The ions of MCp(thf), in the gas", "The ions of IrCpL (L neutral), in the gas"], "method": {"structure": "The lowest form found of the neutral, a triplet, from starts that the learned potential OrbMol-v2 proposed. It was relaxed in ωB97X-D3(BJ), in PySCF.", "cross_section": "The binary-encounter-Bethe (BEB) model of Kim and Rudd (Phys. Rev. A 50, 3954), a formula with no fitted constant, on the binding and kinetic energies of Hartree–Fock orbitals from PySCF 2.15.1. Those are in def2-TZVP. The level with the largest share (85%) of the orbital that ωB97X-D3(BJ)'s ion lacks is moved to ωB97M-V's vertical ionisation energy, as is any that lies above that, and the others keep Hartree–Fock's energies, which are often too deep. The rates depend strongly on those levels, so they're rougher than the peak. It's the total over all the ions that a collision gives, but leaves out excitation followed by autoionisation. Orbitals of like energies are listed together. Atoms beyond Ne have that basis uncontracted, and SBKJC core potentials, after Huo and Kim (Chem. Phys. Lett. 319, 576). Ionisation from those cores is left out.", "on_G₀W₀'s_levels": "The same sum, on ωB97X-D3(BJ)'s orbitals in that basis, with their binding energies from PySCF's G₀W₀ (density-fitted, by analytic continuation), and with no level moved. Each estimates a band of the photoelectron spectrum, without spin–orbit coupling, though beyond about 20 eV a real band often breaks up into satellites. Levels that DFT puts deeper than 40 eV only keep DFT's energies, and are marked so. A level's make-up is Löwdin's, in the free atoms' orbitals. Each spin has levels of its own, which only roughly stand for the ion's multiplets.", "dipole_and_polarisability": "ωB97M-V without its VV10 term, in PySCF, with all electrons in x2c-TZVPPall and diffuse functions. The polarisability is the electronic part alone, from the dipole in small static fields."}, "checks_against_measurements": ["On 1 measured peak cross section of a transition metal's compound, BEB on Hartree–Fock's levels is off by 0.30 Å² (2.0%), but that is too few to judge. BEB on G₀W₀'s levels is off by 9.7%.", "The rates, and the cross sections away from the peak, aren't checked.", "On 23 measured first photoelectron bands of transition metals' compounds (mostly closed shells), G₀W₀ is off by a mean of 0.25 eV (2.6%) and at most 0.7 eV, which passes the limit of 5% that was set beforehand. Their deeper levels aren't checked.", "On 16 measured polarisabilities (of hydrides, halides, three metallocenes and OsO4), ωB97M-V is off by a mean of 0.31 Å³ (3.6%), which passes the limit of 6% that was set beforehand, as do its trends. It had no case like this one, so this counts as unchecked."], "doubts": ["Some of these results are doubtful; see the notes after them."], "vertical_ionisation_energy_eV": {"ωB97M-V": 5.5, "PBE0-D3(BJ)": 5.48, "r²SCAN-D4": 5.5, "B2GP-PLYP-D3(BJ)": 5.43}, "Hartree–Fock_orbitals_[binding_eV,kinetic_eV,electrons]": [[6.2, 38.6, 1, "moved to the ionisation energy"], [6.3, 32.4, 1], [7.9, 53.2, 2], [8.7, 51.2, 1], [8.9, 51.8, 1], [9.2, 35.9, 2], [9.3, 55.8, 1], [9.5, 55.7, 1], [10.8, 47.2, 1], [11.3, 50.0, 1], [12.6, 48.7, 2], [13.5, 30.4, 2], [13.8, 36.3, 6], [14.0, 31.2, 2], [14.2, 35.0, 2], [14.7, 34.6, 3], [15.0, 34.3, 1], [15.3, 41.0, 2], [16.1, 38.4, 2], [16.7, 27.7, 2], [17.1, 42.6, 2], [18.8, 26.5, 2], [19.6, 34.6, 7], [19.6, 35.9, 1], [22.8, 39.3, 4], [25.6, 41.1, 4], [27.8, 40.0, 2], [29.6, 40.4, 2], [31.3, 38.1, 2], [38.5, 66.5, 2], [63.0, 60.2, 3], [65.4, 59.9, 2], [66.8, 59.6, 1], [111.8, 45.6, 2], [305.9, 435.9, 18], [560.7, 794.4, 2]], "BEB_cross_section_Å²": {"8 eV": 0.943, "10 eV": 2.36, "12 eV": 4.14, "15 eV": 7.03, "20 eV": 12.8, "30 eV": 21.6, "50 eV": 28.8, "70 eV": 30.3, "100 eV": 29.4, "200 eV": 23.4, "500 eV": 13.8, "1000 eV": 8.37}, "its_peak": {"eV": 73, "Å²": 30.3}, "BEB_rate_coefficient_for_Maxwellian_electrons_m³_per_s": {"kT = 2 eV": {"value": 2.9e-15, "with_the_methods'_highest_and_lowest_ionisation_energies": [2.9e-15, 3e-15]}, "kT = 3 eV": {"value": 1.3e-14, "with_the_methods'_highest_and_lowest_ionisation_energies": [1.3e-14, 1.3e-14]}, "kT = 5 eV": {"value": 5.7e-14, "with_the_methods'_highest_and_lowest_ionisation_energies": [5.7e-14, 5.8e-14]}, "kT = 10 eV": {"value": 2.4e-13, "with_the_methods'_highest_and_lowest_ionisation_energies": [2.4e-13, 2.4e-13]}}, "on_G₀W₀'s_levels": {"G₀W₀_levels_[binding_eV,kinetic_eV,electrons,make-up]": [[5.4, 46.2, 1, "51% C 2p, 42% Ir 5d"], [5.8, 37.1, 1, "40% C 2p, 31% Ir 5d"], [6.3, 53.4, 1, "89% Ir 5d"], [6.5, 53.2, 1, "87% Ir 5d"], [6.9, 53.0, 1, "84% Ir 5d"], [7.1, 53.8, 1, "88% Ir 5d"], [7.2, 54.3, 1, "89% Ir 5d"], [7.5, 54.1, 1, "84% Ir 5d"], [8.9, 36.8, 2, "74% C 2p, 20% Ir 5d"], [9.6, 44.2, 2, "54% C 2p, 34% Ir 5d"], [11.1, 52.0, 2, "49% O 2p, 22% H 1s"], [12.5, 37.3, 5, "76% C 2p"], [12.8, 31.1, 3, "64% C 2p, 33% H 1s"], [13.0, 37.9, 2, "74% C 2p"], [13.2, 33.1, 2, "69% C 2p, 22% H 1s"], [13.3, 35.7, 4, "70% C 2p, 23% H 1s"], [13.9, 40.1, 2, "55% C 2p, 22% O 2p"], [14.9, 37.0, 2, "48% C 2p, 27% H 1s"], [15.6, 29.0, 2, "64% C 2p, 29% H 1s"], [15.7, 43.0, 2, "42% C 2p, 32% O 2p"], [17.0, 26.8, 2, "54% C 2p, 29% H 1s"], [17.4, 36.3, 4, "48% C 2p, 24% C 2s"], [17.8, 30.3, 2, "57% C 2p"], [17.8, 35.8, 2, "41% C 2p, 28% O 2p"], [20.5, 38.9, 2, "31% C 2p, 29% C 2s"], [20.5, 42.2, 2, "33% C 2s, 27% C 2p"], [21.9, 41.9, 4, "55% C 2s, 29% C 2p"], [24.5, 41.5, 2, "53% C 2s, 20% H 1s"], [25.7, 42.0, 2, "53% C 2s"], [26.3, 38.6, 2, "62% C 2s, 25% C 2p"], [32.7, 66.4, 2, "58% O 2s"], [57.3, 60.6, 5, "99% Ir 5p", "DFT's"], [58.8, 60.1, 1, "98% Ir 5p", "DFT's"], [100.7, 46.7, 2, "98% Ir 5s", "DFT's"], [280.0, 435.5, 18, "99% C 1s", "DFT's"], [524.5, 793.8, 2, "100% O 1s", "DFT's"]], "BEB_cross_section_Å²": {"8 eV": 1.8, "10 eV": 4.08, "12 eV": 6.41, "15 eV": 10.5, "20 eV": 17.7, "30 eV": 27.7, "50 eV": 35.2, "70 eV": 36.4, "100 eV": 34.9, "200 eV": 27.4, "500 eV": 15.9, "1000 eV": 9.63}, "its_peak": {"eV": 68, "Å²": 36.4}, "BEB_rate_coefficient_for_Maxwellian_electrons_m³_per_s": {"kT = 2 eV": 4.8e-15, "kT = 3 eV": 2e-14, "kT = 5 eV": 8.2e-14, "kT = 10 eV": 3.1e-13}, "agreement": "Its first level, at 5.42 eV, is 3% below ωB97M-V's vertical ionisation energy without its spin–orbit shift. Its peak is 20% above that on Hartree–Fock's levels, and its rate at kT = 3 eV is 55% above theirs."}, "in_ωB97M-V": {"dipole_moment_D": 5.26, "mean_polarisability_Å³": 21.9}, "atoms_in_ωB97X-D3(BJ)_Å": "Ir 0.000 0.000 0.000; C 1.798 -0.130 1.169; C 1.886 1.148 0.516; C 1.941 0.917 -0.891; C 1.913 -0.491 -1.128; C 1.813 -1.148 0.147; H 1.808 -0.303 2.245; H 1.923 2.119 1.010; H 1.998 1.689 -1.659; H 1.975 -0.981 -2.098; H 1.834 -2.224 0.317; C -3.219 1.833 -2.368; C -3.857 0.495 -1.976; C -3.089 0.115 -0.714; O -1.795 0.746 -0.861; C -1.755 1.595 -2.026; H -3.364 2.089 -3.427; H -3.628 2.652 -1.756; H -3.687 -0.253 -2.767; H -4.939 0.564 -1.799; H -3.552 0.517 0.202; H -2.932 -0.966 -0.592; H -1.216 1.061 -2.826; H -1.191 2.497 -1.752", "notes_on_the_results": {"doubts": ["The methods disagree on the spin of IrCp(thf): the singlet is lower in B2GP-PLYP-D3(BJ), by up to 0.04 eV. The relaxed IrCp(thf) is taken as the triplet in every method."]}, "run_times": ["ωB97X-D3(BJ) relaxations of a neutral species, with its vibrations, and its single points in four functionals and with spin–orbit coupling, and its ions at that structure, its Hartree–Fock orbitals and its dipole in small fields, in PySCF (24 atoms): 2,634 s on 16 vCPUs (Intel Xeon).", "ωB97X-D3(BJ) single points of a neutral and its cation, with the neutral's Hartree–Fock orbitals and G0W0 levels, in PySCF (24 atoms): 411 s on 16 vCPUs (Intel Xeon)."]}